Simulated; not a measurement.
{"formula": "NpBeP", "space_group": "P6_3/mmc", "property": "optical response and colour of a metal", "method": {"name": "r²SCAN", "program": "dft", "known_error": "In our tests on 21 metals, its reflectance near 633 nm missed the measured one by 4 percentage points in the median, but by 19 to 28 in copper, TiN and AuAl₂, and in an earlier test by 38 in VN."}, "notes": ["The spectrum is that of independent particles, without local fields or spin–orbit coupling. The free electrons' damping isn't calculated, but taken as 0.1 eV. The transitions between bands are smeared by 0.1 eV, and their lifetimes, which would smooth peaks and dips, are left out.", "A reflectance is a flat surface's at normal incidence, and the colour is that of its mirror reflection in daylight. They and ε are means over polarisations. The film is free-standing and has that mean ε, and the sunlight is AM1.5G. The sphere is far smaller than the wavelength, and a value for a range is a mean over photon energy.", "The lowest plasmon is taken as the first energy at which ε₁ rises through zero with an ε₂ under 2, or under 5 if that zero is sharp. The strongest peak of energy loss can lie far higher. Over 8 eV ε₁ often grazes zero, so the plasmon can be many eV wide, and another zero could have counted. Its energy hasn't been tested against measurement.", "The remaining notes are on the crystal's structure and ground state.", "A partly filled 5f shell has several states in r²SCAN, and a calculation can end in one that is up to 0.1 eV per atom above the lowest, with another gap and another ranking of the magnetic orders. In our tests, r²SCAN's volumes for metals with moments on uranium, plutonium or americium ran from 6% too small to 15% too large.", "The ground state's moments on neptunium are the spins alone, without the orbital moments that spin–orbit coupling brings. The real moments on neptunium, and their order, may be quite different, and in many such metals they vanish.", "DFT can miss strong correlation in the 5f bands of neptunium, so the real states at the Fermi level may be quite different.", "r²SCAN can give a metal moments that are too large, or that the real one lacks, and can choose the wrong order."], "caution": "Some of these results are doubtful; see the notes after them.", "structure": {"cell": {"a": 3.708, "c": 8.37}, "sites": [["Np", "2a", 0, 0, 0], ["Be", "2c", "1/3", "2/3", 0.25], ["P", "2d", "1/3", "2/3", 0.75]], "relaxed_in": "r²SCAN", "starting_structure": "a calculated one from the Open Quantum Materials Database"}, "values": {"unscreened_plasma_energy_of_free_electrons_eV": 2.39, "polarisation_of_plasmon_and_onset": "across c", "lowest_plasmon_eV": 16.54, "interband_onset_eV": null, "reflectance_percent": {"450 nm": 37, "550 nm": 48, "633 nm": 52, "650 nm": 52}, "permittivity_at_633_nm": {"ε1": 0.26, "ε2": 18}, "interband_ε2": {"0.5 eV": 53, "0.75 eV": 33, "1 eV": 30, "1.25 eV": 28, "1.5 eV": 22, "2 eV": 18, "3 eV": 9.5, "5 eV": 10}, "colour_CIELAB": {"L*": 74, "a*": 3, "b*": 12, "C*": 12}, "sunlight_absorbed_by_an_opaque_piece_percent": 49, "daylight_through_a_10_nm_film_percent": 33, "width_of_hyperbolic_range_eV": null, "absorption_of_a_small_sphere_in_water_um2_per_um3": {"400 to 700 nm": 17, "700 to 1350 nm": 5.5}, "mean_interband_ε2_from_800_to_2500_nm": 31}, "ground_state": {"method": "r²SCAN", "program": "dft", "energy_above_hull_meV_per_atom": 35, "magnetic_order": "antiferromagnetic"}, "notes_on_the_results": {"notes": ["The free electrons' plasma energy is 2.39 eV (2.6 across c and 2.0 along c). The plasmon is given for light polarised across c, where the crystal conducts best. That polarisation's ε₁ first rises through zero at 0.65 eV, but with an ε₂ of 43 that is too damped to count as a plasmon. The lowest zero that is sharp, or has little loss, is the plasmon at 16.54 eV.", "For light polarised across c, the ε₂ of the transitions between bands is already over 1 at 0.3 eV, the lowest energy that is looked at, so no onset is given. A clear window, in which it stays under 1 just above the plasmon, is looked for only where the plasmon lies under 5 eV.", "At 633 nm, by axis, ε is −1.8 + 19i across c and 4.4 + 18i along c. Depending on the polarisation, the reflectance runs from 48 to 56%, a contrast of 8 points.", "The absorption of a small sphere of it in water has no strong, clear peak between 0.5 and 5 eV, but rises to 37 μm² per μm³ by 5 eV. The sphere's plasmon needs ε₁ near −3.5 and a small ε₂.", "From 1.31 eV to 2.47 eV, ε₁ is negative for one polarisation and positive for another, and that is the widest of several such stretches. But to count as hyperbolic it has to be larger in size than ε₂ in both, and no such range is 0.05 eV wide. Within that stretch it comes nearest at 2.34 eV, where ε is −1.2 + 10i across c and 2.1 + 11i along c.", "These are the figures of the magnetic order that is given, and can change much with that order. The plasma energy and colour can be far off if the moments are false. Correlation, which makes the electrons of a narrow f band heavier, is left out, so the real plasma energies are probably lower. Its magnetic order, with its orbitals, has less symmetry than the structure, and so adds to any difference between polarisations. Domains, or warmth, would average that part out. r²SCAN misplaces the f levels of Np, so the transitions from or to them are unreliable.", "The order of its spins splits polarisations that the structure makes alike, so its contrast between polarisations and any hyperbolic range may owe something to that order, and aren't given as values.", "The remaining notes are on the crystal's structure and ground state.", "In its magnetic order, a distortion strains the crystal by up to 0.6%, which is averaged out in the structure that is given."]}, "run_times": {"this_property": ["r²SCAN single point with independent-particle optics (12 atoms, 576 k-points, 108 empty bands, k·p interpolation between the k-points, spin-polarised): 46 min on 16 vCPUs (Intel Xeon)."]}}